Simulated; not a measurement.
{"formula": "Bi2PdO4", "space_group": "I4cm", "property": "orbital make-up of the electronic states", "method": {"name": "r²SCAN, with Löwdin's projections of the states", "program": "our DFT code", "known_error": "In our tests on 61 crystals, our DFT code and VASP agreed within 0.05 eV on a centre and 1 point on a share nine times in ten, but another choice of orbitals often changes a share by 10 to 60% of itself, and typically moves a centre by 0.1 eV, or by 0.3 for an early metal's d and 0.7 for a metal's p."}, "notes": ["Our DFT code projects the states on free atoms' orbitals, made orthogonal by Löwdin's method, and our own script averages over energy, so counts and shares are approximate.", "A shell's centre is the mean energy of the middle 80% of its filled states, over all its element's atoms, and its marks are the means around their 10% and 90% points. Its count includes its share of the bonds, so a formally empty shell has one too.", "What a shell has below the lowest energy that is counted, as in the 2s bands of N, O and F, is left out, so its count can be short.", "Energies are from the Fermi level, and states are counted down to −12 eV, or −17 for Bi 6s. A shell may have gaps between its marks, so its centre is a mean and needn't be a level. Weight in a distant band can pull a mark far out, and the centre too.", "Densities of states are of both spins, and are converged to about 5%, except beside narrow peaks and in dips. Those at the Fermi level are averaged over about 0.1 eV, so beside a steep edge they take in its tail.", "The rest of the states lies in shells that aren't named, such as most elements' outer s, or in no orbital, as between the atoms. Most metals' empty p shells aren't projected on, so their neighbours' counts and shares take in part of that weight.", "These states are calculated without spin–orbit coupling, which would split Bi 6p.", "The remaining notes are on the crystal's structure and ground state.", "A real form can lie above another if it is made at high pressure or temperature. DFT can also misrank two forms, as r²SCAN puts rutile above anatase, and hcp Co above bcc."], "caution": "The crystal's structure or ground state is in some doubt; see the notes after the results.", "values": {"filled_shells": {"Bi 6s": {"electrons_per_atom": 1.7, "centre_eV": -10.82, "lower_mark_eV": -12.4, "upper_mark_eV": -4.4}, "Bi 6p": {"electrons_per_atom": 1.5, "centre_eV": -5.38, "lower_mark_eV": -7.3, "upper_mark_eV": -2.5}, "Pd 4d": {"electrons_per_atom": 8.5, "centre_eV": -3.32, "lower_mark_eV": -6.6, "upper_mark_eV": -1.5}, "O 2p": {"electrons_per_atom": 4.8, "centre_eV": -4.94, "lower_mark_eV": -7.4, "upper_mark_eV": -2.8}}, "states_at_the_fermi_level_per_eV_per_atom": 0.14, "mean_states_per_eV_per_atom_in_ranges_from_the_fermi_level": {"−1.5 to 0 eV": 0.068, "−0.3 to 0 eV": 0.12, "0 to 0.3 eV": 0.15, "0 to 1.5 eV": 0.26}, "shares_at_the_fermi_level_percent": {"Pd 4d": 54, "O 2p": 19, "Bi 6p": 15, "Bi 6s": 1, "the rest": 11}, "states_at_the_fermi_level_per_eV_per_atom_of_its_element": {"Bi 6s": 0.004, "Bi 6p": 0.075, "Pd 4d": 0.54, "O 2p": 0.048}}, "structure": {"cell": {"a": 9.082, "c": 5.607}, "sites": [["Bi", "8c", 0.172, 0.672, 0], ["Pd", "4a", 0, 0, 0.2037], ["O", "16d", 0.1159, 0.1892, 0.192]], "relaxed_in": "r²SCAN", "starting_structure": "a calculated one from the Materials Project"}, "ground_state": {"method": "r²SCAN", "program": "our DFT code", "energy_above_hull_meV_per_atom": 84, "magnetic_order": "none"}, "notes_on_the_results": {"notes": ["Within 1.5 eV of the Fermi level the density of states, per eV and atom and averaged over about 0.1 eV, is highest (0.44) at +1.05 eV. Within 1.5 eV of the Fermi level it is lowest (0.048) at −1.25 eV.", "The remaining notes are on the crystal's structure and ground state.", "The crystal lies 84 meV per atom above another structure of this formula, a measured one (COD 1004064) in space group P4/ncc.", "The ground state's bands, in r²SCAN, touch or overlap only slightly, and that functional can close a real gap."]}, "run_times": {"this_property": ["Our DFT code, r²SCAN single point with density of states (14 atoms, 8×8×8 k-mesh, 14×14×14 k-mesh for the density of states): 36 s on 16 vCPUs (AMD EPYC)."]}}